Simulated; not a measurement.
{"formula": "SrAlIn3", "space_group": "I4/mmm", "property": "random alloy", "of": {"alloy": "Sr(Al1-xInx)4", "x": 0.75}, "method": {"name": "r²SCAN on a special quasirandom cell of 60 atoms, at 0 K and without the entropy of mixing", "program": "The DFT code, and icet 4.0 for the arrangement", "known_error": "We have no test on such alloys, and in our tests on eight alloys of two metals, the mixing energy missed the measured or fitted one by 17 meV per atom on average, and by 48 in Cu–Au."}, "notes": ["Neither end member was found to have moments, and the cell was calculated without spin.", "The distances are means over each shared site's 4 or 5 nearest atoms.", "Al is spread evenly over 2 kinds of site, though real atoms may prefer one.", "The formation energy is relative to fcc Sr (ferromagnetic in r²SCAN, unlike the real metal; the moments lower that metal by about 8 meV per Sr atom), fcc Al and tetragonal In."], "structure": {"cell": {"a": 4.795, "c": 11.859}, "sites": [["Sr", "2a", 0, 0, 0], [{"Al": 0.25, "In": 0.75}, "4d", 0, 0.5, 0.25], [{"Al": 0.25, "In": 0.75}, "4e", 0, 0, 0.3845]], "relaxed_in": "r²SCAN", "starting_structure": "one between the relaxed SrAl4 and SrIn4, both begun in the structure of SrAl4, which is a calculated one from the Materials Project"}, "values": {"mixing_energy_meV_per_atom": 14.3, "interaction_parameter_eV_per_shared_site": 0.095, "formation_energy_eV_per_atom": -0.356, "density_g_per_cm3": 5.59, "volume_Å3_per_atom": 27.26, "volume_above_vegards_law_percent": -0.2, "mean_nearest_neighbour_distances_Å": {"Al–Al": 2.71, "Al–In": 2.82, "In–In": 2.93}}, "ground_state": {"method": "r²SCAN", "program": "dft", "energy_above_hull_meV_per_atom": 34}, "notes_on_the_results": {"notes": ["Among measured and predicted phases the hull is of SrIn4 (I4/mmm), SrIn2 (P6_3/mmc) and Al, and lies 20 meV per atom below the end members in this structure, from which the mixing energy is taken.", "The mixing energy takes the end members on their usual meshes, and would be 15.6 meV per atom with them on the cell's own k-points. In our tests on small cells of metals, the k-points left errors of up to 4 meV per atom in the mixing energy.", "The structure is the supercell's average, in SrAl4's symmetry, and the atoms lie up to 0.33 Å from its sites. A learned potential took the relaxation's first steps, and DFT finished it."]}, "run_times": {"this_property": ["The learned potential PET-MAD, first guess at the structure, which DFT may not use, 2 runs (5 atoms): 9 to 10 s each on 4 vCPUs.", "r²SCAN single point, 4 runs (5 atoms): from 4 s (864 k-points) to 11 s (75 k-points, spin-polarised) on 4 vCPUs, summing to 26 s.", "r²SCAN relaxation, 2 runs (5 atoms): 6 s (200 k-points, 6 steps) and 7 s (400 k-points, 4 steps) on 4 vCPUs.", "r²SCAN single point with band energies, 3 runs (5 atoms, 400 k-points): from 6 s (bands at 60 k-points) to 9 s (bands at 184 k-points) on 4 vCPUs, summing to 23 s.", "r²SCAN single point with band energies (5 atoms, 400 k-points, bands at 558 k-points): 6 s on 16 vCPUs (AMD EPYC).", "r²SCAN single point, 4 runs (5 atoms): from 3 s (75 k-points, spin-polarised) to 5 s (576 k-points) on 4 vCPUs (AMD EPYC), summing to 15 s.", "r²SCAN single point, 3 runs: from 15 s (5 atoms, 864 k-points) to 2.1 min (60 atoms, 72 k-points) on 16 vCPUs, summing to 2.7 min.", "r²SCAN relaxation (5 atoms, 243 k-points, 5 steps): 6 s on 4 vCPUs (AMD EPYC).", "r²SCAN relaxation (60 atoms, 24 k-points, 8 steps): 2.1 min on 16 vCPUs (AMD EPYC).", "r²SCAN single point with band energies (5 atoms, 288 k-points, bands at 153 k-points): 6 s on 4 vCPUs (AMD EPYC).", "The learned potential PET-MAD, relaxations of the shaken end members, with the choice of their supercell (60 atoms): 37 s on 4 vCPUs (AMD EPYC).", "icet and the learned potential PET-MAD, search for a special quasirandom structure, and its relaxation to start DFT from (60 atoms): 44 s on 4 vCPUs (AMD EPYC).", "Together these used 91 vCPU-minutes.", "Its runs, timed or not, include those on its pure end members."]}}